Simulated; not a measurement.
{"material": "amorphous Ta₇₃Al₂₇ oxide", "family": "optical oxide films and glasses", "design": {"base": "Ta", "second": "Al", "second_percent": 27, "third": null, "third_percent": 0, "fourth": null, "fourth_percent": 0}, "nominal_atomic_percent": {"Al": 8.36, "O": 69.04, "Ta": 22.6}, "method": "The learned potential PET-MAD-S 1.6 cooled 6 melts of about 98 atoms (starting temperature 4200 to 4400 K) at 93 to 97 K/ps, with its pressure corrected to DFT's, to 45% of their starting temperature, and then to 300 K in a few ps. r²SCAN+rVV10 then relaxed each glass's atoms and volume at 0 K. Springs kept the hot anions from pairing. So fast a quench leaves more disorder than a real glass has, and the composition may really crystallise or unmix. VASP then calculated the cells in r²SCAN+rVV10 at one k-point, without spin. A cell counts as relaxed if no force is over 0.15 eV/Å. A learned potential proposes how the ions follow a strain or a field, and directions in which it slides are pinned. That can leave one cell's modulus a fifth too high. The moduli are Voigt's averages, an upper bound. Neighbours are counted within 1.32 times the cation's usual distance to its three nearest anions, and their means are over the cations. The mean bond length averages each kind of bond's median. The formation energy is from the elements' crystals and molecules, whose runs had their own cutoff and k-meshes, with no correction. The electrons' responses are plain r²SCAN's. The spectrum is of independent electrons on a finer mesh, with the empty bands raised by HSE06's shift. Tauc's line is fitted where α is 30,000 to 200,000 per cm, and no gap is given where it ends well below the cells' lowest transitions. The index is at 633 nm, from ε∞ in a finite field, with that spectrum's dispersion.", "check_against_measurements": {"summary": "Against measurements on dense films and bulk glasses of oxides and oxynitrides, this method's mean error, and its root-mean-square error in a change, were: density 1% low and 5% (45 cases); Young's modulus 18% low and 21% (29 cases); index 1% high and 3% (34 cases); dielectric constant κ 3% low and 37% (76 cases); Tauc gap 13% low and 23% (31 cases, and 1 with no value). Over amorphous materials of all sorts, they were 1% high and 2% for 50 bond lengths, and 1% high and 13% for 53 coordination numbers. No formation energy or thermal conductivity was compared.", "properties": {"density": {"bar": "met", "least_change_taken_as_resolved": "12%"}, "Young's modulus": {"bar": "missed, with an error in a change of 21% (23% among films), against a bar of 11% and 64% for predicting no change", "least_change_taken_as_resolved": "26%"}, "refractive index": {"bar": "missed, with an error in a change of 4.1% among films, against a bar of 3.5% and 19% for predicting no change", "least_change_taken_as_resolved": "7%"}, "dielectric constant κ": {"bar": "missed, with an error in a change of 37% (45% among films), against a bar of 15% and 90% for predicting no change", "least_change_taken_as_resolved": "57%"}, "Tauc gap": {"bar": "missed, with an error in a change of 23%, against a bar of 9% and 39% for predicting no change", "least_change_taken_as_resolved": "26%"}, "mean bond length": {"bar": "missed, with an error in a change of 2.7% among films, against a bar of 2% and 22% for predicting no change", "least_change_taken_as_resolved": "4%"}, "mean coordination number": {"bar": "missed, with an error in a change of 13% (15% among films), against a bar of 10% and 69% for predicting no change", "least_change_taken_as_resolved": "17%"}}}, "density_g_per_cm3": {"mean": 6.726, "standard_error": 0.073, "cells": 6}, "youngs_modulus_gpa": {"mean": 93.175, "standard_error": 4.135, "cells": 6}, "refractive_index": {"mean": 1.991, "standard_error": 0.019, "cells": 4}, "static_dielectric_constant": {"mean": 14.04, "standard_error": 0.733, "cells": 4}, "tauc_gap_ev": {"mean": 4.754, "standard_error": 0.11, "cells": 4}, "mean_coordination": {"mean": 5.286, "standard_error": 0.019, "cells": 6}, "mean_bond_length_angstrom": {"mean": 1.915, "standard_error": 0.002, "cells": 6}, "formation_energy_ev_per_atom": {"mean": -3.051, "standard_error": 0.005, "cells": 6}, "reuss_lower_bound_on_youngs_modulus_gpa": 83.381, "neighbours": {"Al": {"O": {"number": 4.49, "median_distance_angstrom": 1.787}}, "O": {"Al": {"number": 0.542, "median_distance_angstrom": 1.787}, "Ta": {"number": 1.828, "median_distance_angstrom": 1.953}}, "Ta": {"O": {"number": 5.579, "median_distance_angstrom": 1.953}}}, "spectrum": {"note": "Near and below the gap it includes the defect states that so fast a quench leaves.", "photon_energy_ev": [3.8, 4.3, 4.8, 5.3, 5.8, 6.3, 6.8, 7.3, 7.8], "epsilon_2": [0.0, 0.0, 0.06, 0.591, 1.982, 3.719, 4.61, 4.758, 4.442]}, "notes_on_the_results": {"remarks": ["HSE06's highest filled and lowest empty levels at Γ, which may be a defect's, lie 4.58, 4.75, 4.79, 4.58 eV apart in the cells. It puts the six levels on each side of the gap 1.08 eV further apart, on average, than r²SCAN does.", "Tauc's line is fitted to the cells' mean r²SCAN spectrum of independent electrons, raised by that much, where α is 30,000 to 200,000 cm⁻¹. α first reaches 10,000 cm⁻¹ at 4.90 eV and 100,000 cm⁻¹ at 5.50 eV.", "The cells' own indices are 1.991, 1.945, 1.984, 2.040, and those cells' mean density is 6.705 g/cm³."]}, "run_times": ["melt and quench on the learned potential PET-MAD-S 1.6 (with VASP's single points, to correct its pressure), 6 runs (97 to 103 atoms): 4,974 to 9,202 s each on 4 vCPUs (AMD EPYC).", "r²SCAN+rVV10 relaxation in VASP, 6 runs (97 to 103 atoms): 317 to 1,463 s each on 16 vCPUs (AMD EPYC, Intel Xeon).", "r²SCAN response to a field in VASP, 4 runs (97 to 103 atoms): 1,115 to 1,754 s each on 16 vCPUs (AMD EPYC, Intel Xeon).", "r²SCAN+rVV10 force constants in VASP, 4 runs (97 to 103 atoms): 601 to 847 s each on 16 vCPUs (AMD EPYC, Intel Xeon).", "r²SCAN+rVV10 elastic constants in VASP, 6 runs (97 to 103 atoms): 662 to 1,397 s each on 16 vCPUs (AMD EPYC, Intel Xeon).", "HSE06 levels in VASP, 4 runs (97 to 103 atoms): 165 to 269 s each on 16 vCPUs (AMD EPYC, Intel Xeon).", "r²SCAN optical spectrum in VASP, 4 runs (97 to 103 atoms): 478 to 1,072 s each on 16 vCPUs (AMD EPYC, Intel Xeon)."]}